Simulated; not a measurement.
{"formula": "C40H18F10O8", "space_group": "P-1", "property": "Bader charges", "method": {"name": "r²SCAN+rVV10, with Bader's analysis of the density", "program": "our DFT code", "known_error": "In our tests on over 100 crystals, our DFT code's and VASP's mean charges of an element differed by 0.01 e in the median, and by about 0.3 e at most, in perchlorates, where our DFT code's match a calculation with all the electrons."}, "notes": ["Sites are numbered by element in the order of the structure's list, and are given only where an element's atoms differ by 0.05 e or more.", "A Bader charge is not an oxidation state: in a salt it's usually smaller, and in an alloy it also counts how the atoms share the space.", "Our own script averages the atoms' charges, and gives any maximum of the density on a bond between two like atoms of a non-metal or metalloid to those atoms.", "The remaining notes are on the crystal's structure and ground state.", "In a crystal of molecules, the gap in r²SCAN+rVV10 was typically 35 to 45% narrower than by G₀W₀ in our tests."], "values": {"mean_charges_e": {"C": 0.35, "H": 0.1, "O": -1.16, "F": -0.67}, "charges_of_unlike_sites_e": {"C1": -0.08, "C2": -0.11, "C3": 0.53, "C4": -0.03, "C5": 0.65, "C6": 0.64, "C7": -0.04, "C8": 1.63, "C9": -0.04, "C10": 0.64, "C11": 0.07, "C12": 1.72, "C13": -0.05, "C14": -0.03, "C15": 0.64, "C16": 0.65, "C17": -0.03, "C18": 0.51, "C19": -0.12, "C20": -0.07, "H1": 0.06, "H2": 0.1, "H3": 0.12, "H4": 0.13, "H5": 0.06, "H6": 0.13, "H7": 0.07, "H8": 0.13, "H9": 0.11, "O1": -1.11, "O2": -1.19, "O3": -1.22, "O4": -1.1}, "mean_basin_volumes_Å3": {"C": 9.5, "H": 6.0, "O": 16.5, "F": 14.9}}, "structure": {"cell": {"a": 5.829, "b": 7.227, "c": 19.046, "alpha": 96.25, "beta": 92.34, "gamma": 92.85}, "sites": [["C", "2i", 0.0051, 0.0816, 0.0213], ["C", "2i", 0.0147, 0.2269, 0.06], ["C", "2i", 0.0357, 0.3996, 0.1065], ["C", "2i", 0.0615, 0.6343, 0.6795], ["C", "2i", 0.0842, 0.1406, 0.6143], ["C", "2i", 0.0844, 0.1253, 0.6862], ["C", "2i", 0.0898, 0.6531, 0.6085], ["C", "2i", 0.2231, 0.6606, 0.8049], ["C", "2i", 0.2445, 0.6827, 0.7287], ["C", "2i", 0.2738, 0.224, 0.5864], ["C", "2i", 0.273, 0.1892, 0.7312], ["C", "2i", 0.2726, 0.1599, 0.8075], ["C", "2i", 0.2988, 0.7229, 0.5867], ["C", "2i", 0.4552, 0.7507, 0.7067], ["C", "2i", 0.4622, 0.2909, 0.6301], ["C", "2i", 0.4609, 0.2737, 0.7017], ["C", "2i", 0.4811, 0.7721, 0.6359], ["C", "2i", 0.4904, 0.9117, 0.0963], ["C", "2i", 0.4936, 0.7359, 0.0529], ["C", "2i", 0.4977, 0.5844, 0.0189], ["H", "2i", 0.0514, 0.3865, 0.4298], ["H", "2i", 0.1005, 0.4191, 0.3031], ["H", "2i", 0.0835, 0.5, 0.9105], ["H", "2i", 0.2111, 0.4603, 0.1083], ["H", "2i", 0.3196, 0.7384, 0.5313], ["H", "2i", 0.324, 0.9729, 0.0924], ["H", "2i", 0.3564, 0.1735, 0.3811], ["H", "2i", 0.3759, -0.0113, 0.9172], ["H", "2i", 0.4048, 0.213, 0.2542], ["O", "2i", 0.0028, 0.6295, 0.8206], ["O", "2i", 0.1071, 0.1733, 0.8433], ["O", "2i", 0.3838, 0.6691, 0.8478], ["O", "2i", 0.4807, 0.113, 0.829], ["F", "2i", 0.0977, 0.9607, 0.2895], ["F", "2i", 0.094, 0.9279, 0.4283], ["F", "2i", 0.2748, 0.2414, 0.5177], ["F", "2i", 0.3582, 0.6529, 0.2584], ["F", "2i", 0.358, 0.6261, 0.3972]], "relaxed_in": "r²SCAN+rVV10", "starting_structure": "a measured one from the Crystallography Open Database"}, "ground_state": {"method": "r²SCAN+rVV10", "program": "our DFT code", "energy_above_hull_meV_per_atom": 422, "magnetic_order": "none"}, "notes_on_the_results": {"notes": ["The basins leave out 3% of the cell, where the density is under 0.001 electrons per bohr³.", "The remaining notes are on the crystal's structure and ground state.", "Its volume ends 8% smaller than in the measured structure from which it began. The calculation leaves out thermal and zero-point expansion."]}, "run_times": {"this_property": ["Our DFT code, r²SCAN+rVV10 single point with Bader charges (76 atoms, 60 k-points): 72 s on 16 vCPUs (Intel Xeon)."]}}